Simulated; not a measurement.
{"formula": "Th5Bi3", "space_group": "P6_3/mcm", "property": "surface energy and work function", "of": {"face": "(0 0 0 1)", "termination": "half a plane of Th, with Th3Bi3 at 1.62 Å beneath it as cut"}, "method": {"name": "r²SCAN+rVV10 on a slab", "program": "dft", "known_error": "In our r²SCAN tests on four faces of Fe and Ni, work functions were 0.25 to 1.0 eV too low, and Fe's mean surface energy matched measurement; other magnets' are untested."}, "notes": ["The slab was started in the crystal's magnetic order, and no other was tried at the face.", "The surface stress is rough: in our test on one face of a metal, it went from 0.8 to 1.9 N/m with the mesh and the thickness.", "The cut leaves half of one plane on each side, and a face that ends in a whole plane can have very different values.", "The cut breaks 17.8 Th–Th (3.23 to 4.05 Å) and 15.3 Th–Bi (3.37 to 3.47 Å) bonds per nm², for the two new faces together.", "The slab is bare and stoichiometric. A learned potential (PET-OMat) chose its cut and starting positions, from which r²SCAN+rVV10 relaxed it. A reconstruction may have been missed, and no other thickness was tried.", "The values leave out spin–orbit coupling."], "caution": "The crystal's structure or ground state is in some doubt; see the notes after the results.", "structure": {"cell": {"a": 9.525, "c": 6.468}, "sites": [["Th", "4d", "1/3", "2/3", 0], ["Th", "6g", 0.2555, 0, 0.25], ["Bi", "6g", 0.6138, 0, 0.25]], "relaxed_in": "r²SCAN+rVV10", "starting_structure": "a calculated one from the Materials Project", "slab": {"atoms": 32, "thickness_A": 12.9, "surface_cell": {"a": 9.53, "b": 9.53, "gamma": 120.0}}}, "values": {"surface_energy_J_per_m2": 1.1, "work_function_eV": 3.13, "tensile_surface_stress_averaged_over_directions_N_per_m": 1.6, "outer_atoms_move_out_from_slab_middle_A": {"Th": -0.12}}, "ground_state": {"method": "r²SCAN+rVV10", "program": "dft", "energy_above_hull_meV_per_atom": 78, "magnetic_order": "ferromagnetic", "kind_of_order_is_decided_in_this_method": false}, "notes_on_the_results": {"notes": ["Another cut of this face gives 1.1 J/m², as the mean of its two sides.", "The remaining notes are on the crystal's structure and ground state.", "The magnetic order is undecided, since the lowest states are too close to rank with confidence. DFT often gives a metal weak moments that the real one lacks, so this one's may not be real.", "Spin–orbit coupling takes the ground state's largest spin moment from 0.12 to 0.07 μB."]}, "run_times": {"this_property": ["The learned potential PET-OMat, first guess at the structure, which DFT may not use (16 atoms): 9 s on 4 vCPUs (Intel Xeon).", "The learned potential PET-OMat, screening and relaxations of candidate slabs, 4 runs (at most 96 atoms): from 38 s (1 face) to 4.8 min (11 faces) on 16 vCPUs, summing to 8.7 min.", "r²SCAN+rVV10 relaxation in a fixed cell, 5 runs (spin-polarised, cell with vacuum): from 2.3 min (32 atoms, 16 k-points, 6 steps) to 37 min (48 atoms, 16 k-points, 10 steps) on 16 vCPUs, summing to 69 min.", "r²SCAN+rVV10 single point, 11 runs (spin-polarised): from 43 s (16 atoms, 396 k-points) to 29 min (48 atoms, 30 k-points, cell with vacuum) on 16 vCPUs, summing to 84 min.", "Together these used 43 vCPU-hours.", "These runs were for 5 cuts of its faces together."]}}